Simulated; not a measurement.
{"material": "amorphous B₀.₈Y₀.₂O₁.₅ on 4H-SiC", "family": "amorphous insulators on GaN and silicon carbide", "design": {"channel": "4H-SiC", "host": "B", "guest": "Y", "share": 0.2, "nitrogen": 0}, "what": "one cell of amorphous B₀.₈Y₀.₂O₁.₅", "formula": "Y10B40O75", "method": "Quenched from the melt with the learned potential PET-MAD, which also gave the vibrations, and relaxed with its cell in r²SCAN (our DFT code). The gap with vibrations is from one snapshot, so its difference from the gap at rest is noisy. A gap is at Γ. It passes over one filled level for every 20 anions, and up to as many empty ones that are spread over fewer than ten atoms. The optical permittivity is from r²SCAN in VASP.", "check_against_measurements": {"summary": "Barriers for holes were compared with 18 photoemission values from three groups, mostly of simple oxides on GaN. A change of insulator within one group's values was 0.63 eV off, against 1.03 eV for predicting no change, but among the metal oxides alone it was hardly better than predicting no change. Barriers for electrons failed the same check (1.6 eV off, no better than no change), and oxynitrides, the interface's own dipole and the other properties are unchecked.", "properties": {"barrier for holes": {"bar": "missed, with an error in a change of 0.63 eV, where 0.5 was allowed and predicting no change gives 1.03", "least_change_taken_as_resolved": "0.65 eV"}}, "failed": {"barrier for electrons": "an error in a change of 1.63 eV, against a bar of 0.50 and 1.60 for predicting no change"}}, "known_limit": "Against 12 measured cases on GaN and SiC, ten of this method's conduction edges were within about 0.8 eV, as often high as low. MgO's was about 3 eV too low, and that of an oxide of Al and Ti 1.5 eV too high. So a change in the barrier for electrons between insulators was no better than predicting none.", "caveats": ["By our own rule, a cell is partly crystallised if its cations' strongest Bragg peak is over half a perfect crystal's. Glassy ones have 0.15 to 0.4 of it, and some lie between.", "The hybrid's gaps of these glasses can miss those of real films by about 2 eV either way. Silica's is 9.9 eV against a measured 8.9 (Afanas'ev and Stesmans, 2000), and MgO's barriers on GaN are 2.3 eV for holes and 0.1 for electrons, against a measured 1.2 and 2.8 (Supardan and colleagues, 2019)."], "quench_ps": 13.8, "partly_crystallised": false, "density_g_cm3": 2.55, "optical_permittivity_zz": 2.419, "gap_ev": {"r2scan": 5.493, "hse06": 6.624, "dielectric_dependent_pbe0": 8.986, "dielectric_dependent_pbe0_with_vibrations": 8.53}, "cations": {"B": {"anions_around": 3.05, "median_bond_angstrom": 1.373}, "Y": {"anions_around": 6.8, "median_bond_angstrom": 2.333}}, "largest_force_left_ev_angstrom": 0.035, "structure_from_learned_potential": {"lattice_angstrom": [[11.908, 0.0, 0.0], [0.0, 11.908, 0.0], [0.0, 0.0, 11.908]], "sites_fractional": [["O", 0.8507, 0.503, 0.8621], ["O", 0.7564, 0.4094, 0.1873], ["O", 0.4585, 0.0295, 0.4121], ["O", 0.2137, 0.515, 0.6661], ["B", 0.4564, 0.9473, 0.4899], ["O", 0.6647, 0.2541, 0.096], ["B", 0.3134, 0.5762, 0.0622], ["O", 0.139, 0.2481, 0.0401], ["B", 0.6708, 0.342, 0.1769], ["O", 0.1365, 0.2272, 0.4706], ["O", 0.3725, 0.8816, 0.5255], ["O", 0.1924, 0.935, 0.119], ["B", 0.9689, 0.4009, 0.4413], ["O", 0.4512, 0.4858, 0.4483], ["B", 0.0548, 0.7053, 0.6744], ["O", 0.7872, 0.2573, 0.6442], ["B", 0.8614, 0.7077, 0.0405], ["B", 0.6108, 0.6432, 0.8169], ["B", 0.5431, 0.2157, 0.5889], ["B", 0.9629, 0.8673, 0.9574], ["Y", 0.2798, 0.7622, 0.1891], ["Y", 0.1246, 0.9685, 0.3378], ["B", 0.3233, 0.2049, 0.9041], ["B", 0.0408, 0.0372, 0.8814], ["O", 0.1249, 0.0397, 0.8001], ["B", 0.3645, 0.4206, 0.9006], ["Y", 0.7989, 0.1757, 0.4547], ["O", 0.7677, 0.8403, 0.7362], ["B", 0.0102, 0.3371, 0.8241], ["O", 0.1613, 0.1329, 0.6415], ["O", 0.3877, 0.4491, 0.7901], ["B", 0.2695, 0.8747, 0.4725], ["O", 0.5592, 0.9284, 0.5458], ["O", 0.6963, 0.9811, 0.9783], ["Y", 0.8411, 0.6735, 0.7778], ["O", 0.2613, 0.1963, 0.8011], ["B", 0.9727, 0.1614, 0.1956], ["B", 0.1563, 0.2296, 0.581], ["O", 0.5579, 0.6536, 0.4907], ["O", 0.9641, 0.2699, 0.7434], ["O", 0.1679, 0.7114, 0.6875], ["O", 0.6505, 0.1949, 0.3527], ["B", 0.1587, 0.3333, 0.4156], ["B", 0.2413, 0.6249, 0.7046], ["O", 0.815, 0.8185, 0.4439], ["O", 0.4687, 0.5379, 0.6347], ["O", 0.3355, 0.1174, 0.971], ["O", 0.9861, 0.3202, 0.9343], ["O", 0.9483, 0.2282, 0.105], ["O", 0.8841, 0.1397, 0.2737], ["O", 0.0852, 0.4203, 0.1305], ["B", 0.6949, 0.9777, 0.0947], ["Y", 0.0319, 0.9659, 0.619], ["O", 0.8864, 0.3266, 0.4391], ["O", 0.5101, 0.5997, 0.8343], ["O", 0.0, 0.896, 0.0599], ["O", 0.1786, 0.9297, 0.519], ["O", 0.7608, 0.3628, 0.963], ["O", 0.4486, 0.1995, 0.3074], ["Y", 0.3686, 0.3897, 0.5864], ["O", 0.2576, 0.8302, 0.3696], ["B", 0.7141, 0.2606, 0.9947], ["B", 0.3962, 0.0995, 0.3455], ["Y", 0.2489, 0.1207, 0.1279], ["O", 0.7581, 0.7505, 0.0732], ["B", 0.1601, 0.339, 0.1194], ["O", 0.7359, 0.0354, 0.7904], ["O", 0.828, 0.6177, 0.5859], ["B", 0.4303, 0.5633, 0.7537], ["O", 0.2547, 0.6683, 0.0367], ["O", 0.568, 0.3399, 0.2432], ["O", 0.562, 0.7729, 0.0383], ["O", 0.2571, 0.3149, 0.1779], ["O", 0.1792, 0.332, 0.6323], ["O", 0.3671, 0.3079, 0.927], ["O", 0.0022, 0.6001, 0.6731], ["Y", 0.3814, 0.4164, 0.2759], ["O", 0.7835, 0.9921, 0.3511], ["B", 0.8563, 0.9151, 0.4133], ["B", 0.699, 0.32, 0.6868], ["B", 0.0891, 0.8844, 0.1325], ["B", 0.7767, 0.4199, 0.8619], ["O", 0.911, 0.6193, 0.08], ["O", 0.9081, 0.7664, 0.9416], ["O", 0.4324, 0.8469, 0.1701], ["B", 0.9279, 0.569, 0.5829], ["B", 0.1522, 0.4245, 0.6993], ["O", 0.0145, 0.1181, 0.9517], ["B", 0.6641, 0.7345, 0.0085], ["O", 0.5967, 0.31, 0.6346], ["O", 0.3414, 0.6453, 0.7458], ["B", 0.5314, 0.8502, 0.121], ["O", 0.7849, 0.0259, 0.1481], ["O", 0.0765, 0.8266, 0.2293], ["O", 0.6157, 0.1257, 0.5664], ["B", 0.8934, 0.2148, 0.6725], ["B", 0.1882, 0.1266, 0.7553], ["O", 0.6648, 0.6506, 0.7185], ["B", 0.5606, 0.2374, 0.3047], ["O", 0.7362, 0.9778, 0.6029], ["O", 0.0879, 0.417, 0.7924], ["Y", 0.6926, 0.7468, 0.5575], ["O", 0.4345, 0.2198, 0.5703], ["O", 0.2652, 0.3701, 0.4164], ["Y", 0.9099, 0.4405, 0.0813], ["O", 0.6803, 0.6763, 0.909], ["B", 0.0247, 0.2262, 0.006], ["O", 0.7215, 0.175, 0.9195], ["O", 0.2917, 0.0764, 0.3091], ["O", 0.9237, 0.1235, 0.6142], ["B", 0.6315, 0.0134, 0.571], ["O", 0.6094, 0.9325, 0.1517], ["O", 0.9727, 0.4928, 0.5121], ["B", 0.7186, 0.0616, 0.9011], ["B", 0.7488, 0.9468, 0.7184], ["O", 0.9894, 0.7966, 0.6745], ["O", 0.0679, 0.39, 0.3784], ["O", 0.071, 0.1102, 0.2161], ["B", 0.8133, 0.0488, 0.2549], ["O", 0.3477, 0.5647, 0.1758], ["O", 0.9608, 0.9603, 0.4415], ["O", 0.3444, 0.4925, 0.9863], ["O", 0.7084, 0.3907, 0.7734], ["O", 0.978, 0.9394, 0.8687], ["B", 0.4964, 0.566, 0.521]]}, "structure_after_r2scan": {"lattice_angstrom": [[12.33, -0.138, 0.291], [-0.138, 11.291, -0.334], [0.291, -0.334, 11.811]], "sites_fractional": [["O", 0.8544, 0.5214, 0.8534], ["O", 0.7738, 0.4013, 0.2095], ["O", 0.4343, 0.0189, 0.4132], ["O", 0.2312, 0.5024, 0.6762], ["B", 0.4091, 0.9524, 0.5036], ["O", 0.6863, 0.2479, 0.0947], ["B", 0.3431, 0.5526, 0.0635], ["O", 0.1464, 0.2708, 0.0493], ["B", 0.6889, 0.3335, 0.1878], ["O", 0.1487, 0.2126, 0.467], ["O", 0.3168, 0.8899, 0.5276], ["O", 0.1867, 0.9238, 0.1499], ["B", 0.9871, 0.3957, 0.4303], ["O", 0.4645, 0.482, 0.4467], ["B", 0.0682, 0.688, 0.6693], ["O", 0.7886, 0.2823, 0.6376], ["B", 0.8435, 0.7081, 0.064], ["B", 0.6131, 0.6787, 0.8144], ["B", 0.5491, 0.2145, 0.5997], ["B", 0.9533, 0.8733, 0.9726], ["Y", 0.2991, 0.7643, 0.1779], ["Y", 0.1195, 0.9915, 0.3399], ["B", 0.3064, 0.1861, 0.8784], ["B", 0.0214, 0.0387, 0.8796], ["O", 0.0789, 0.0076, 0.7784], ["B", 0.3696, 0.4112, 0.8809], ["Y", 0.8126, 0.1662, 0.4492], ["O", 0.8192, 0.8797, 0.7062], ["B", 0.0018, 0.347, 0.8276], ["O", 0.1477, 0.1006, 0.6268], ["O", 0.4094, 0.4652, 0.7858], ["B", 0.2281, 0.8574, 0.4642], ["O", 0.4898, 0.9443, 0.5793], ["O", 0.6869, 0.9855, 0.9713], ["Y", 0.8407, 0.6982, 0.7868], ["O", 0.2491, 0.1182, 0.7953], ["B", 0.977, 0.1646, 0.1915], ["B", 0.1609, 0.2062, 0.5791], ["O", 0.5819, 0.6529, 0.4757], ["O", 0.9354, 0.2735, 0.7657], ["O", 0.1704, 0.7017, 0.707], ["O", 0.6557, 0.1824, 0.3635], ["B", 0.1788, 0.3295, 0.4305], ["B", 0.2502, 0.6236, 0.7122], ["O", 0.8653, 0.8292, 0.4657], ["O", 0.4844, 0.5563, 0.6303], ["O", 0.3385, 0.1375, 0.9699], ["O", 0.0025, 0.3424, 0.9429], ["O", 0.9564, 0.231, 0.1011], ["O", 0.885, 0.1236, 0.2563], ["O", 0.0847, 0.4346, 0.1698], ["B", 0.6982, 0.9809, 0.0859], ["Y", 0.9789, 0.9347, 0.6112], ["O", 0.9326, 0.2928, 0.4206], ["O", 0.5121, 0.6405, 0.8285], ["O", 0.0482, 0.8738, 0.0246], ["O", 0.1261, 0.8866, 0.5062], ["O", 0.7781, 0.3759, 0.9691], ["O", 0.4611, 0.1943, 0.3117], ["Y", 0.3823, 0.3902, 0.594], ["O", 0.2384, 0.8215, 0.3529], ["B", 0.7323, 0.2654, 0.9912], ["B", 0.3929, 0.0968, 0.3435], ["Y", 0.2474, 0.1284, 0.1258], ["O", 0.7348, 0.7233, 0.0961], ["B", 0.1608, 0.3548, 0.143], ["O", 0.6893, 0.0249, 0.7796], ["O", 0.8487, 0.6201, 0.6031], ["B", 0.4406, 0.5868, 0.7502], ["O", 0.2836, 0.6419, 0.033], ["O", 0.5872, 0.3309, 0.2515], ["O", 0.5553, 0.7753, 0.0565], ["O", 0.2545, 0.3271, 0.1957], ["O", 0.1903, 0.307, 0.6438], ["O", 0.3259, 0.3008, 0.8483], ["O", 0.0416, 0.595, 0.5943], ["Y", 0.3981, 0.4072, 0.2827], ["O", 0.7984, 0.9522, 0.3249], ["B", 0.876, 0.9235, 0.4028], ["B", 0.6981, 0.3353, 0.6919], ["B", 0.0775, 0.8935, 0.1352], ["B", 0.7823, 0.4342, 0.8668], ["O", 0.9076, 0.6332, 0.1049], ["O", 0.8783, 0.7816, 0.9719], ["O", 0.4267, 0.8905, 0.1649], ["B", 0.9396, 0.5734, 0.5513], ["B", 0.1585, 0.413, 0.6994], ["O", 0.0529, 0.1362, 0.937], ["B", 0.6537, 0.7323, 0.0229], ["O", 0.6004, 0.3192, 0.6418], ["O", 0.3474, 0.6592, 0.7436], ["B", 0.5281, 0.8752, 0.1261], ["O", 0.7999, 0.9946, 0.1255], ["O", 0.0085, 0.8925, 0.226], ["O", 0.6157, 0.1162, 0.5834], ["B", 0.8752, 0.2217, 0.6818], ["B", 0.1653, 0.0789, 0.7392], ["O", 0.6724, 0.6967, 0.7176], ["B", 0.5733, 0.2269, 0.314], ["O", 0.6747, 0.9271, 0.6005], ["O", 0.074, 0.4237, 0.7744], ["Y", 0.7222, 0.7304, 0.5408], ["O", 0.4446, 0.2146, 0.5815], ["O", 0.2843, 0.3615, 0.4306], ["Y", 0.9214, 0.4467, 0.1087], ["O", 0.6774, 0.697, 0.9107], ["B", 0.0405, 0.2425, 0.0073], ["O", 0.7351, 0.1799, 0.9047], ["O", 0.2927, 0.089, 0.3029], ["O", 0.8927, 0.1156, 0.6299], ["B", 0.5865, 0.9995, 0.5856], ["O", 0.6105, 0.9564, 0.1538], ["O", 0.9299, 0.498, 0.4581], ["B", 0.7064, 0.0624, 0.8896], ["B", 0.7317, 0.9454, 0.701], ["O", 0.9957, 0.7693, 0.7093], ["O", 0.0992, 0.4066, 0.4171], ["O", 0.0761, 0.1329, 0.2179], ["B", 0.8296, 0.0182, 0.2336], ["O", 0.3768, 0.5564, 0.1758], ["O", 0.9496, 0.0124, 0.4342], ["O", 0.3713, 0.4531, 0.991], ["O", 0.7034, 0.4001, 0.7907], ["O", 0.9347, 0.9648, 0.9056], ["B", 0.5132, 0.5702, 0.5146]]}, "run_times": ["r²SCAN and HSE06 on the channel's crystal in our DFT code (8 atoms): 8 s on 16 vCPUs (Intel Xeon).", "melt, quench and vibrations of the glass with PET-MAD, 6 runs (125 atoms): 1,165 to 4,901 s each on 4 vCPUs (AMD EPYC, Intel Xeon).", "r²SCAN relaxation of the glass in our DFT code, 6 runs (125 atoms): 415 to 744 s each on 16 vCPUs (AMD EPYC, Intel Xeon).", "levels of the glass in our DFT code, once with HSE06 and twice with dielectric-dependent PBE0, 6 runs (125 atoms): 225 to 675 s each on 16 vCPUs (AMD EPYC, Intel Xeon).", "melt and quench of the insulator on the channel with PET-MAD, 10 runs (295 atoms): 1,354 to 3,001 s each on 16 vCPUs (AMD EPYC, Intel Xeon).", "r²SCAN relaxation of the stack in our DFT code, 10 runs (391 atoms): 212 to 540 s each on 16 vCPUs (Intel Xeon)."]}